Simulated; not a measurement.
{"formula": "K3AlSb2", "space_group": "Ibam", "property": "orbital make-up of the electronic states", "method": {"name": "r²SCAN+rVV10, with Löwdin's projections of the states", "program": "our DFT code", "known_error": "In our tests on 61 crystals, our DFT code and VASP agreed within 0.05 eV on a centre and 1 point on a share nine times in ten, but another choice of orbitals often changes a share by 10 to 60% of itself, and typically moves a centre by 0.1 eV, or by 0.3 for an early metal's d and 0.7 for a metal's p."}, "notes": ["Our DFT code projects the states on free atoms' orbitals, made orthogonal by Löwdin's method, and our own script averages over energy, so counts and shares are approximate.", "A shell's centre is the mean energy of the middle 80% of its filled states, over all its element's atoms, and its marks are the means around their 10% and 90% points. Its count includes its share of the bonds, so a formally empty shell has one too.", "Energies are from the valence-band top, and states are counted down to −17 eV. A shell may have gaps between its marks, so its centre is a mean and needn't be a level. Weight in a distant band can pull a mark far out, and the centre too.", "The shares of the highest filled and the lowest empty state are means over any states that are degenerate with them. Those within 0.3 eV can differ, since a flatter band nearby can outweigh that state.", "These states are calculated without spin–orbit coupling, which would split Sb 5p.", "The remaining notes are on the crystal's structure and ground state.", "The gap in r²SCAN+rVV10 is typically 20 to 30% too narrow, by our tests."], "caution": "Some of these results are doubtful; see the notes after them.", "structure": {"cell": {"a": 8.394, "b": 14.85, "c": 7.105}, "sites": [["K", "4a", 0, 0, 0.25], ["K", "8j", 0.1977, 0.3234, 0], ["Al", "4b", 0.5, 0, 0.25], ["Sb", "8j", 0.1857, 0.5941, 0]], "relaxed_in": "r²SCAN+rVV10", "starting_structure": "a calculated one, made by putting other elements into a structure from the Materials Project or the Crystallography Open Database and relaxing it with the learned potential PET-OMat"}, "values": {"filled_shells": {"K 3p": {"electrons_per_atom": 6.0, "centre_eV": -14.77, "lower_mark_eV": -14.9, "upper_mark_eV": -14.7}, "Al 3p": {"electrons_per_atom": 2.0, "centre_eV": null, "lower_mark_eV": null, "upper_mark_eV": -1.0}, "Sb 5s": {"electrons_per_atom": 1.6, "centre_eV": -8.25, "lower_mark_eV": -9.3, "upper_mark_eV": -5.0}, "Sb 5p": {"electrons_per_atom": 4.3, "centre_eV": -1.26, "lower_mark_eV": -3.5, "upper_mark_eV": -0.2}}, "shares_within_0.3_eV_of_the_valence_band_top_percent": {"Sb 5p": 92, "Al 3p": 1, "the rest": 7}, "shares_within_0.3_eV_of_the_conduction_band_bottom_percent": {"Sb 5p": 15, "Al 3p": 6, "Sb 5s": 4, "the rest": 75}, "shares_of_the_highest_filled_state_percent": {"Sb 5p": 96, "the rest": 4}, "shares_of_the_lowest_empty_state_percent": {"Sb 5p": 11, "Al 3p": 7, "Sb 5s": 4, "the rest": 78}}, "ground_state": {"method": "r²SCAN+rVV10", "program": "our DFT code", "energy_above_hull_meV_per_atom": 0, "magnetic_order": "none"}, "notes_on_the_results": {"notes": ["Part of Al 3p lies far down, among the s bands, which pull its lower mark down to −8.6 eV, and can pull its centre too, which comes out at −3.59 eV, so neither is given as a value.", "The highest energy at which K 3p holds most of the states is −14.60 eV, and the next band begins 5.00 eV above that.", "The rest of the states lies in shells that aren't named, such as most elements' outer s, or in no orbital, as between the atoms. At the conduction-band bottom it is so large that the named shells are a poor description. Most metals' empty p shells aren't projected on, so their neighbours' counts and shares take in part of that weight."]}, "run_times": {"this_property": ["Our DFT code, r²SCAN+rVV10 single point with density of states (12 atoms, 4×4×4 k-mesh, 9×9×9 k-mesh for the density of states): 45 s on 16 vCPUs (Intel Xeon)."]}}